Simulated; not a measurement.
{"formula": "Au4GaSn", "space_group": "C2/m", "property": "Bader charges", "method": {"name": "r²SCAN, with Bader's analysis of the density", "program": "our DFT code", "known_error": "In our tests on over 100 crystals, our DFT code's and VASP's mean charges of an element differed by 0.01 e in the median, and by about 0.3 e at most, in perchlorates, where our DFT code's match a calculation with all the electrons."}, "notes": ["Sites are numbered by element in the order of the structure's list, and are given only where an element's atoms differ by 0.05 e or more.", "A Bader charge is not an oxidation state: in a salt it's usually smaller, and in an alloy it also counts how the atoms share the space.", "Our own script averages the atoms' charges, and gives any maximum of the density on a bond between two like atoms of a non-metal or metalloid to those atoms.", "Electrons between the atoms, as in an electride, count as an atom's unless the density has a maximum there.", "The values leave out spin–orbit coupling."], "values": {"mean_charges_e": {"Au": -0.4, "Ga": 0.76, "Sn": 0.84}, "charges_of_unlike_sites_e": {"Au1": -0.44, "Au2": -0.36}, "mean_basin_volumes_Å3": {"Au": 22.1, "Ga": 12.8, "Sn": 18.7}}, "structure": {"cell": {"a": 7.656, "b": 4.655, "c": 7.311, "beta": 113.03}, "sites": [["Au", "4i", 0.2993, 0, 0.3435], ["Au", "4i", 0.3021, 0, 0.907], ["Ga", "2a", 0, 0, 0], ["Sn", "2c", 0, 0, 0.5]], "relaxed_in": "r²SCAN", "starting_structure": "a calculated one from the Alexandria database"}, "ground_state": {"method": "r²SCAN", "program": "our DFT code", "energy_above_hull_meV_per_atom": 67, "magnetic_order": "none"}, "run_times": {"this_property": ["Our DFT code, r²SCAN single point with Bader charges (6 atoms, 756 k-points): 37 s on 4 vCPUs (Intel Xeon)."]}}